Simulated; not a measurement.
{"formula": "Ca2MgAsP", "space_group": "Cmc2_1", "property": "spontaneous polarisation and its reversal", "method": {"name": "r²SCAN, by the Berry phase along a path from a relaxed non-polar structure, at 0 K", "program": "The DFT code, with our own scripts for that structure, the path, the branch and the barrier", "known_error": "In our tests on 22 ferroelectric phases, the polarisation at 0 K was typically 28% from the one measured at finite temperature and usually too high, by half or more in all five with barriers under 5 meV per atom. At worst it was 6.6 times the measured one in SrBi₂Ta₂O₉ and 3.5 times in Sn₂P₂S₆, or 1.9 and 2.3 times other published values, which we took up only after seeing those misses. No measurement tests the barrier or the field."}, "notes": ["The polarisation is the change from the reference, a non-polar structure halfway to the reversed crystal, on the one branch that the Berry phase follows over 6 points of a path from there to the crystal, which are interpolated and not relaxed. It is the charge that this route carries, and one that moves other atoms, or turns whole molecules, can give another size or the opposite sign.", "The reference was relaxed with its symmetry held, and is given with its own axes, origin and order of sites.", "The shifts of the crystal's sites run from the reference to the crystal, and are measured from the mean of the As atoms.", "The reference is the top of the path. Another route could be easier.", "The ideal field comes from the path's steepest slope of the energy against the polarisation, with the whole crystal turning over at once. Real crystals switch at far lower fields, by moving the walls between domains, if they don't break down first.", "Of two far references that were found, DFT was given only the one that a learned potential, PET-OMat, chose after relaxing each itself. No value here is the potential's.", "References were sought only in the crystal's primitive cell. An antipolar order that needs a larger cell wasn't tried, and could lie far lower, even below the crystal.", "The remaining notes are on the crystal's structure and ground state.", "The gap in r²SCAN is typically 20 to 30% too narrow, by our tests."], "caution": "Some of these results are doubtful; see the notes after them.", "values": {"spontaneous_polarisation_μC_per_cm2": 15.3, "switching_barrier_upper_bound_meV_per_atom": 76.3, "polar_well_depth_upper_bound_meV_per_atom": 76.3, "ideal_switching_field_upper_bound_MV_per_cm": 57.3, "its_components_along_the_axes_μC_per_cm2": {"c": -15.3}, "quanta_between_branches_μC_per_cm2": {"c": 46.7}, "shifts_along_the_polarisation_Å": {"Ca1": 0.01, "Ca2": -0.54, "Mg": 0.69, "As": 0.0, "P": -0.3}, "reference_band_gap_eV": 0.37, "reference_energy_above_the_crystal_meV_per_atom": 76.3, "reference_structure": {"space_group": "Cmcm", "cell": {"a": 4.38, "b": 16.343, "c": 6.618}, "sites": [["Ca", "4a", 0, 0, 0], ["Ca", "4c", 0, 0.1936, 0.25], ["Mg", "4c", 0, 0.4019, 0.25], ["As", "4c", 0, 0.8254, 0.25], ["P", "4c", 0, 0.5621, 0.25]]}}, "structure": {"cell": {"a": 4.247, "b": 16.158, "c": 7.083}, "sites": [["Ca", "4a", 0, 0.033, 0], ["Ca", "4a", 0, 0.1985, 0.3265], ["Mg", "4a", 0, 0.4036, 0.1537], ["As", "4a", 0, 0.1766, 0.7508], ["P", "4a", 0, 0.4411, 0.7929]], "relaxed_in": "r²SCAN", "starting_structure": "a calculated one from the Open Quantum Materials Database"}, "ground_state": {"method": "r²SCAN", "program": "dft", "energy_above_hull_meV_per_atom": 11, "magnetic_order": "none"}, "notes_on_the_results": {"notes": ["The path has a gap at every point that was calculated.", "The search went on to far references, which take a large shear, or a shift of over 1.2 Å for some atom or 0.56 Å as a root mean square. Their paths' values are printed only for comparison, since a real crystal may well not switch by so long a route.", "A far one, in space group P4/mbm, lies 367 meV per atom above the crystal. Its unrelaxed path's barrier is 367 meV per atom, and it carries 62.0 μC/cm².", "The remaining notes are on the crystal's structure and ground state.", "The crystal lies 11 meV per atom above another structure of this formula, one from OQMD in space group Cmc2_1 too but with its atoms arranged differently."]}, "run_times": {"this_property": ["r²SCAN relaxation, 2 runs (10 atoms): 19 s (48 k-points, 7 steps) and 32 s (54 k-points, 8 steps) on 4 vCPUs (Intel Xeon).", "r²SCAN relaxation, 3 runs (10 atoms): from 8 s (128 k-points, 2 steps) to 9 s (72 k-points, 4 steps) on 16 vCPUs (AMD EPYC), summing to 26 s.", "r²SCAN single point (10 atoms, 162 k-points): 17 s on 4 vCPUs (Intel Xeon).", "r²SCAN single point with band energies, 2 runs (10 atoms): 8 s (135 k-points, bands at 116 k-points) and 8 s (90 k-points, bands at 159 k-points) on 16 vCPUs (AMD EPYC).", "r²SCAN single point with band energies, 3 runs (10 atoms): from 9 s (135 k-points, bands at 17 k-points) to 17 s (90 k-points, bands at 5 k-points) on 4 vCPUs, summing to 40 s.", "r²SCAN single point with Berry-phase polarisation, 6 runs (10 atoms, 320 k-points): 16 to 25 s each on 4 vCPUs (AMD EPYC), summing to 2.2 min.", "r²SCAN single point with Berry-phase polarisation, 10 runs (10 atoms, 320 k-points): 12 to 49 s each on 16 vCPUs, summing to 3.1 min.", "The learned potential PET-OMat, screening of polarisation-switching paths (10 atoms, 2 paths): 12 s on 4 vCPUs (Intel Xeon).", "Together these used 78 vCPU-minutes."]}}